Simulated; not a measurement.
{"formula": "Nb2Co2InBi", "space_group": "I-42d", "property": "elastic stiffness", "method": {"name": "r²SCAN, from the stresses under strains of about 1% with the atoms relaxed, at 0 K", "program": "dft", "known_error": "In our tests of r²SCAN on semiconductors and insulators without moments, the bulk modulus was typically 6% from the measured one (167 crystals), and the shear modulus 4%, mostly too high (57)."}, "notes": ["The constants are the independent ones, in Voigt's notation, with x along a and y in the plane of a and b.", "The first three moduli are a polycrystal's, as Hill's means of Reuss's and Voigt's bounds, and they give the sound speeds and the Debye temperature. The hydrostatic bulk modulus is a single crystal's, in the limit of zero pressure. The minimum conductivity is Cahill's estimate of what vibrations alone would carry in the same solid fully disordered, at high temperature, and isn't the crystal's.", "An elastically stable crystal can still have unstable vibrations.", "The values leave out spin–orbit coupling.", "The remaining notes are on the crystal's structure and ground state.", "r²SCAN puts the magnetic metals Cr, Fe and Co too low in energy beside many of their compounds, so one that has been made can seem unstable, most of all where that element is among its competing phases.", "In an intermetallic compound, boride, carbide or silicide of a transition metal, the gap in r²SCAN can be too wide as well as too narrow."], "structure": {"cell": {"a": 5.987, "c": 11.994}, "sites": [["Nb", "8c", 0, 0, 0.2446], ["Co", "8d", 0.2515, 0.25, 0.125], ["In", "4a", 0, 0, 0], ["Bi", "4b", 0, 0, 0.5]], "relaxed_in": "r²SCAN", "starting_structure": "a calculated one from the Open Quantum Materials Database"}, "values": {"bulk_modulus_GPa": 156, "shear_modulus_GPa": 71.6, "young_modulus_GPa": 186, "poisson_ratio": 0.3, "elastically_stable": true, "elastic_constants_GPa": {"C11": 292, "C12": 89.9, "C13": 89.3, "C33": 287, "C44": 56.5, "C66": 57.6}, "density_g_per_cm3": 9.7, "hydrostatic_bulk_modulus_GPa": 156, "bulk_modulus_bounds_GPa": [156, 156], "shear_modulus_bounds_GPa": [68.8, 74.3], "universal_anisotropy_index": 0.4, "bulk_over_shear_modulus": 2.19, "young_moduli_along_x_y_z_GPa": [250, 250, 245], "linear_compressibilities_along_x_y_z_per_TPa": [2.11, 2.11, 2.17], "longitudinal_sound_speed_km_per_s": 5.1, "transverse_sound_speed_km_per_s": 2.72, "mean_sound_speed_km_per_s": 3.03, "debye_temperature_K": 345, "minimum_lattice_thermal_conductivity_W_per_m_K": 0.86}, "ground_state": {"method": "r²SCAN", "program": "dft", "energy_above_hull_meV_per_atom": 58, "magnetic_order": "none"}, "run_times": {"this_property": ["r²SCAN relaxation in a fixed cell for the elastic constants, 4 runs (12 atoms, 245 k-points, 4 steps): 19 to 43 s each on 16 vCPUs (AMD EPYC), summing to 2.1 min."]}}